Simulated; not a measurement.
{"formula": "Nb6CoRu", "space_group": "Pm-3", "property": "orbital make-up of the electronic states", "method": {"name": "r²SCAN, with Löwdin's projections of the states", "program": "our DFT code", "known_error": "In our tests on 61 crystals, our DFT code and VASP agreed within 0.05 eV on a centre and 1 point on a share nine times in ten, but another choice of orbitals often changes a share by 10 to 60% of itself, and typically moves a centre by 0.1 eV, or by 0.3 for an early metal's d and 0.7 for a metal's p."}, "notes": ["Our DFT code projects the states on free atoms' orbitals, made orthogonal by Löwdin's method, and our own script averages over energy, so counts and shares are approximate.", "A shell's centre is the mean energy of the middle 80% of its filled states, over all its element's atoms, and its marks are the means around their 10% and 90% points. Its count includes its share of the bonds, so a formally empty shell has one too.", "Energies are from the Fermi level, and states are counted down to −12 eV, or −17 for Nb 4d. A shell may have gaps between its marks, so its centre is a mean and needn't be a level. Weight in a distant band can pull a mark far out, and the centre too.", "Densities of states are of both spins, and are converged to about 5%, except beside narrow peaks and in dips. Those at the Fermi level are averaged over about 0.1 eV, so beside a steep edge they take in its tail.", "The rest of the states lies in shells that aren't named, such as most elements' outer s, or in no orbital, as between the atoms. Most metals' empty p shells aren't projected on, so their neighbours' counts and shares take in part of that weight.", "The remaining notes are on the crystal's structure and ground state.", "r²SCAN puts the magnetic metals Cr, Fe and Co too low in energy beside many of their compounds, so one that has been made can seem unstable, most of all where that element is among its competing phases.", "r²SCAN can give a metal moments that are too large, or that the real one lacks, and can choose the wrong order."], "values": {"filled_shells": {"Nb 4d": {"electrons_per_atom": 4.2, "centre_eV": -2.1, "lower_mark_eV": -4.0, "upper_mark_eV": -0.5}, "Co 3d": {"electrons_per_atom": 7.7, "centre_eV": -2.23, "lower_mark_eV": -3.5, "upper_mark_eV": -0.7}, "Ru 4d": {"electrons_per_atom": 7.2, "centre_eV": -2.64, "lower_mark_eV": -4.0, "upper_mark_eV": -1.0}}, "states_at_the_fermi_level_per_eV_per_atom": 0.69, "mean_states_per_eV_per_atom_in_ranges_from_the_fermi_level": {"−1.5 to 0 eV": 1.2, "−0.3 to 0 eV": 0.84, "0 to 0.3 eV": 0.57, "0 to 1.5 eV": 0.94}, "shares_at_the_fermi_level_percent": {"Nb 4d": 67, "Co 3d": 14, "Ru 4d": 7, "the rest": 12}, "states_at_the_fermi_level_per_eV_per_atom_of_its_element": {"Nb 4d": 0.61, "Co 3d": 0.77, "Ru 4d": 0.36}}, "structure": {"cell": {"a": 5.11}, "sites": [["Nb", "6f", 0.25, 0, 0.5], ["Co", "1a", 0, 0, 0], ["Ru", "1b", 0.5, 0.5, 0.5]], "relaxed_in": "r²SCAN", "starting_structure": "a guess, made by putting other elements into a structure that a learned potential had relaxed, and scaling its cell"}, "ground_state": {"method": "r²SCAN", "program": "our DFT code", "energy_above_hull_meV_per_atom": 41, "magnetic_order": "antiferromagnetic"}, "notes_on_the_results": {"notes": ["Within 1.5 eV of the Fermi level the density of states, per eV and atom and averaged over about 0.1 eV, is highest (1.65) at −1.15 eV. It stays above half of that from −2.33 to −0.33 eV, which reaches beyond those 1.5 eV. Within 1.5 eV of the Fermi level it is lowest (0.55) at +0.15 eV."]}, "run_times": {"this_property": ["Our DFT code, r²SCAN single point with density of states (16 atoms, 175 k-points, 1,053-point k-mesh for the density of states, spin-polarised): 60 s on 16 vCPUs (AMD EPYC)."]}}